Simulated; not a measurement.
{"material": "amorphous Ge₃₆Sb₃₂Te₃₂", "nominal_atomic_percent": {"Ge": 36.0, "Sb": 32.0, "Te": 32.0}, "how_its_cells_were_made": "A learned potential (a NEP) cooled 6 melts of about 100 atoms (starting temperature 1200 K) at 0.7 K/ps, under 0.3 GPa, and another, PET-MAD, annealed them. VASP, in r²SCAN+rVV10 without spin, then relaxed each glass's atoms and volume at 0 K. The melts were cooled under a load, which was chosen to bring six trial glasses near their measured densities. So fast a quench leaves more disorder than a real glass has, and the composition may really crystallise or unmix.", "cell": "Number 5 of 6. One cell's values scatter about the glass's.", "atoms_in_the_cell": {"Ge": 36, "Sb": 32, "Te": 32}, "structure": {"method": "A learned potential's quench, last relaxed in r²SCAN+rVV10 by our DFT code.", "cubic_cell_side_angstrom": 14.616, "positions_angstrom": {"Ge": [[8.97, 7.68, 4.13], [5.09, 0.16, 10.22], [4.14, 2.51, 13.44], [4.14, 4.1, 9.78], [6.16, 11.02, 12.95], [11.97, 5.93, 9.2], [0.31, 0.4, 5.65], [12.83, 10.24, 2.21], [10.72, 10.3, 6.12], [12.28, 6.7, 6.8], [7.41, 11.61, 4.19], [3.92, 8.46, 14.43], [11.46, 7.75, 12.43], [7.76, 1.42, 2.84], [5.28, 7.83, 10.45], [8.99, 0.83, 10.18], [3.51, 4.55, 12.11], [0.56, 8.06, 4.23], [12.88, 8.06, 3.27], [13.88, 11.61, 3.99], [11.22, 8.14, 5.07], [11.25, 9.98, 13.52], [9.86, 11.56, 4.15], [6.56, 3.94, 9.23], [12.83, 11.51, 6.24], [7.27, 9.42, 7.45], [2.83, 13.21, 0.4], [13.68, 0.99, 7.78], [3.27, 0.79, 11.79], [14.54, 10.11, 0.4], [7.23, 9.26, 4.98], [5.4, 0.88, 2.23], [5.74, 11.39, 7.7], [6.8, 1.9, 10.58], [0.18, 4.04, 3.94], [12.89, 6.53, 14.13]], "Sb": [[6.5, 13.47, 5.9], [1.85, 12.96, 6.7], [5.11, 5.59, 4.47], [14.29, 0.68, 13.59], [9.35, 7.69, 1.44], [12.31, 3.22, 10.61], [8.72, 13.33, 8.57], [2.95, 5.96, 8.17], [10.56, 3.82, 4.02], [2.39, 10.67, 1.29], [10.2, 0.03, 12.47], [1.68, 13.43, 12.61], [8.91, 1.49, 5.27], [10.27, 10.49, 1.46], [2.71, 8.3, 9.95], [9.16, 6.39, 12.12], [1.22, 5.95, 11.82], [1.71, 10.56, 4.12], [10.75, 1.76, 0.48], [3.71, 2.88, 1.53], [5.53, 13.64, 0.27], [10.76, 11.72, 9.72], [2.33, 2.11, 9.53], [5.44, 11.58, 2.34], [13.53, 11.19, 12.79], [13.81, 14.19, 3.31], [4.11, 0.65, 7.78], [0.05, 11.01, 8.06], [10.79, 14.1, 4.25], [9.77, 9.31, 8.46], [11.7, 6.12, 1.89], [12.69, 0.34, 11.2]], "Te": [[0.04, 7.9, 6.81], [5.57, 5.15, 1.7], [0.58, 7.61, 0.13], [12.86, 4.22, 5.99], [8.09, 5.47, 5.21], [7.36, 9.19, 11.26], [8.69, 3.54, 1.47], [12.7, 2.6, 2.38], [0.49, 13.65, 9.16], [14.11, 4.31, 13.38], [10.39, 2.4, 8.62], [9.31, 6.13, 9.39], [4.27, 14.16, 4.23], [6.42, 12.42, 10.11], [5.89, 2.7, 6.96], [11.75, 13.82, 7.05], [3.54, 10.39, 12.51], [12.91, 8.17, 10.33], [6.1, 7.13, 8.0], [9.54, 11.62, 12.25], [5.34, 6.35, 12.66], [0.53, 4.91, 9.26], [1.88, 2.48, 5.28], [12.81, 13.16, 0.09], [4.89, 8.38, 4.19], [10.31, 3.73, 12.57], [1.71, 0.45, 1.85], [2.05, 6.02, 3.45], [6.74, 2.42, 13.15], [3.35, 10.35, 7.98], [6.4, 9.48, 0.61], [9.14, 14.16, 1.58]]}}, "density": {"method": "The volume that VASP's r²SCAN+rVV10 gave after the learned potential's quench.", "known_error": "It was about 4% under the measured density in 32 chalcogenide glasses and films.", "g_per_cm3": 5.63}, "thermal_conductivity": {"method": "Calculated by the harmonic theory of Allen and Feldman, in r²SCAN+rVV10 without spin, by our plane-wave PAW DFT code. That relaxed the cell's atoms again at its volume, to 0.003 eV/Å, and found its force constants by perturbation theory, at 300 eV and Γ. They were interpolated to 4×4×4 wavevectors. The long-ranged forces of the Born charges are left out in this cell, where the filled and empty levels at that k-point, which may be a defect's, lie within 0.5 eV, and the levels there are smeared by 0.05 eV. A mode's diffusivity sums its couplings to the others by the heat flux, and we gave that sum's delta function a Gaussian's standard deviation of 0.34 meV, which is four spacings of the lower half of the modes. The modes have Bose–Einstein statistics, and the structure is frozen at every temperature. Anharmonicity, the long free paths of sound waves, any electrons' heat and a film's interfaces are left out.", "known_error": "It usually reads low, and it failed its check on changes. For about 35 chalcogenide glasses and films at room temperature, it gave a median of about 0.75 of the measured value, and 0.6 to 1.15 for eight in ten. Most bulk selenides read about 0.7, as did Ge₂Sb₂Te₅, the best-measured film, while one laboratory's films and two Te-rich glasses mostly read high. It followed the changes among bulk Ge–Ga–Se glasses, but among like tellurides it did worse than assuming none. Other temperatures are unchecked, and many such glasses soften or crystallise below 600 K.", "cautions": ["Some of these results are doubtful; see the notes after them."], "at_300_k_w_per_m_k": 0.155, "along_x_y_and_z_at_300_k_w_per_m_k": [0.162, 0.166, 0.137], "by_temperature_w_per_m_k": {"100 K": 0.145, "150 K": 0.151, "200 K": 0.153, "250 K": 0.155, "300 K": 0.155, "400 K": 0.156, "500 K": 0.156, "600 K": 0.156}, "notes_on_the_results": {"cautions": ["In this cell, some interpolated modes away from Γ are imaginary, and are left out."]}}, "run_times": ["r²SCAN+rVV10 relaxation, perturbation theory and Allen–Feldman sums in our DFT code (100 atoms): 1,072 s on 16 vCPUs (AMD EPYC)."]}